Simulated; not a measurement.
{"material": "amorphous Si₇₁B₂₃P₆ oxide", "family": "silicate glasses and oxynitrides", "design": {"base": "Si", "second": "P", "second_percent": 6, "third": "B", "third_percent": 23, "fourth": null, "fourth_percent": 0, "nitrogen": 0}, "nominal_atomic_percent": {"B": 7.89, "O": 65.69, "P": 2.06, "Si": 24.36}, "method": "One cell of this glass, which learned potentials quenched from the melt and DFT then relaxed. One cell's values scatter about the glass's. Springs kept the hot anions from pairing. So fast a quench leaves more disorder than a real glass has, and the composition may really crystallise or unmix. VASP then calculated the cells in r²SCAN+rVV10 at one k-point, without spin. A cell counts as relaxed if no force is over 0.15 eV/Å. A learned potential proposes how the ions follow a strain or a field, and directions in which it slides are pinned. That can leave one cell's modulus a fifth too high. The moduli are Voigt's averages, an upper bound. Neighbours are counted within 1.32 times the cation's usual distance to its three nearest anions, and their means are over the cations. The mean bond length averages each kind of bond's median. The formation energy is from the elements' crystals and molecules, whose runs had their own cutoff and k-meshes, with no correction. The electrons' responses are plain r²SCAN's. The spectrum is of independent electrons on a finer mesh, with the empty bands raised by HSE06's shift. Tauc's line is fitted where α is 30,000 to 200,000 per cm, and no gap is given where it ends well below the cells' lowest transitions. The index is at 633 nm, from ε∞ in a finite field, with that spectrum's dispersion.", "check_against_measurements": {"summary": "Against measurements on dense films and bulk glasses of oxides and oxynitrides, this method's mean error, and its root-mean-square error in a change, were: density 1% low and 5% (45 cases); Young's modulus 18% low and 21% (29 cases); index 1% high and 3% (34 cases); dielectric constant κ 3% low and 37% (76 cases); Tauc gap 13% low and 23% (31 cases, and 1 with no value). Over amorphous materials of all sorts, they were 1% high and 2% for 50 bond lengths, and 1% high and 13% for 53 coordination numbers. No formation energy or thermal conductivity was compared.", "properties": {"density": {"bar": "met", "least_change_taken_as_resolved": "12%"}, "Young's modulus": {"bar": "missed, with an error in a change of 21% (23% among films), against a bar of 11% and 64% for predicting no change", "least_change_taken_as_resolved": "26%"}, "refractive index": {"bar": "missed, with an error in a change of 4.1% among films, against a bar of 3.5% and 19% for predicting no change", "least_change_taken_as_resolved": "7%"}, "dielectric constant κ": {"bar": "missed, with an error in a change of 37% (45% among films), against a bar of 15% and 90% for predicting no change", "least_change_taken_as_resolved": "57%"}, "Tauc gap": {"bar": "missed, with an error in a change of 23%, against a bar of 9% and 39% for predicting no change", "least_change_taken_as_resolved": "26%"}, "mean bond length": {"bar": "missed, with an error in a change of 2.7% among films, against a bar of 2% and 22% for predicting no change", "least_change_taken_as_resolved": "4%"}, "mean coordination number": {"bar": "missed, with an error in a change of 13% (15% among films), against a bar of 10% and 69% for predicting no change", "least_change_taken_as_resolved": "17%"}}}, "atoms_in_the_cell": {"B": 8, "O": 65, "P": 2, "Si": 24}, "density_g_per_cm3": 2.264, "youngs_modulus_gpa": 54.294, "mean_coordination": 3.765, "mean_bond_length_angstrom": 1.568, "formation_energy_ev_per_atom": -2.84, "static_dielectric_constant": 3.937, "refractive_index": 1.487, "tauc_gap_ev": 8.037, "bulk_modulus_gpa": 46.979, "shear_modulus_gpa": 20.764, "electronic_dielectric_constant": 2.188, "hse06_gap_between_levels_at_gamma_ev": 6.971, "failures": [], "structure_from_the_learned_potential": {"cubic_cell_side_angstrom": 11.089, "positions_angstrom": {"B": [[6.294, 8.437, 2.91], [2.666, 5.847, 1.741], [7.688, 3.706, 7.925], [8.248, 3.08, 0.601], [8.665, 0.006, 3.563], [9.958, 8.886, 3.613], [0.453, 9.161, 7.732], [2.902, 6.229, 4.017]], "O": [[6.221, 1.516, 9.693], [10.885, 9.362, 8.927], [8.096, 5.941, 1.966], [5.668, 0.467, 5.059], [3.222, 5.486, 2.912], [8.097, 2.453, 7.655], [9.466, 10.074, 3.135], [0.949, 2.355, 11.06], [5.198, 8.226, 5.935], [3.38, 7.478, 4.178], [3.884, 6.051, 6.724], [0.514, 0.9, 2.249], [9.576, 8.495, 4.869], [4.617, 3.582, 10.248], [7.961, 5.305, 4.509], [0.686, 4.471, 9.602], [5.902, 4.782, 2.911], [8.496, 4.771, 7.664], [6.492, 8.491, 10.585], [2.871, 3.596, 6.419], [5.102, 7.621, 8.498], [6.977, 3.267, 1.079], [7.215, 10.857, 0.178], [7.337, 11.084, 3.177], [8.781, 7.378, 7.14], [9.126, 9.203, 11.015], [1.813, 6.91, 1.754], [5.146, 6.166, 10.654], [10.306, 6.012, 5.5], [1.13, 10.847, 4.661], [1.134, 6.956, 9.508], [6.477, 6.168, 6.814], [6.411, 2.293, 3.458], [10.772, 8.091, 2.852], [10.05, 1.111, 6.653], [0.482, 8.599, 0.372], [3.036, 5.274, 9.176], [9.29, 3.921, 0.813], [8.617, 0.376, 8.981], [1.927, 2.361, 8.577], [7.411, 6.542, 9.25], [2.676, 0.995, 6.427], [5.249, 9.164, 3.422], [8.52, 2.01, 10.917], [2.756, 0.784, 0.951], [10.139, 4.752, 3.172], [4.986, 0.482, 2.548], [2.093, 5.624, 4.934], [10.514, 6.232, 0.995], [0.222, 11.01, 10.915], [2.73, 1.569, 3.432], [4.422, 2.832, 1.813], [1.368, 5.48, 7.441], [6.467, 7.235, 3.542], [3.334, 9.818, 5.286], [2.974, 5.13, 0.629], [1.42, 10.033, 7.279], [7.151, 8.805, 1.902], [6.453, 3.888, 8.486], [0.408, 2.178, 4.58], [4.446, 2.206, 7.969], [10.435, 2.319, 8.929], [9.119, 1.088, 4.232], [9.51, 3.447, 5.424], [0.144, 8.139, 6.871]], "P": [[6.058, 0.768, 3.691], [1.511, 5.653, 8.993]], "Si": [[7.105, 5.81, 3.238], [6.028, 7.207, 9.764], [9.518, 4.871, 4.675], [2.584, 5.172, 6.388], [10.042, 1.941, 5.242], [9.528, 5.22, 1.737], [2.97, 2.271, 7.338], [5.9, 3.309, 2.279], [10.674, 9.544, 10.528], [7.612, 0.883, 10.19], [0.336, 7.476, 1.486], [4.305, 8.697, 4.687], [3.989, 5.047, 10.49], [5.13, 7.027, 6.987], [1.106, 0.932, 0.732], [2.135, 10.644, 5.95], [9.994, 7.492, 6.083], [7.556, 9.296, 0.404], [3.691, 1.411, 2.137], [7.811, 6.24, 7.715], [1.208, 1.081, 3.71], [9.349, 1.524, 8.061], [5.426, 2.775, 9.094], [0.73, 2.836, 9.537]]}}, "structure_relaxed_by_dft": {"cubic_cell_side_angstrom": 11.096, "positions_angstrom": {"B": [[6.31, 8.45, 2.92], [2.675, 5.841, 1.754], [7.674, 3.7, 7.913], [8.252, 3.07, 0.609], [8.672, 0.012, 3.555], [9.968, 8.887, 3.616], [0.461, 9.162, 7.743], [2.913, 6.255, 4.023]], "O": [[6.231, 1.517, 9.699], [10.909, 9.369, 8.94], [8.102, 5.941, 1.975], [5.694, 0.457, 5.054], [3.259, 5.507, 2.923], [8.091, 2.444, 7.659], [9.465, 10.075, 3.144], [0.943, 2.359, 11.055], [5.19, 8.247, 5.95], [3.375, 7.511, 4.182], [3.883, 6.067, 6.729], [0.511, 0.913, 2.249], [9.602, 8.5, 4.879], [4.603, 3.561, 10.25], [7.977, 5.327, 4.522], [0.682, 4.485, 9.605], [5.916, 4.782, 2.927], [8.486, 4.766, 7.655], [6.504, 8.467, 10.617], [2.889, 3.61, 6.421], [5.112, 7.623, 8.513], [6.98, 3.267, 1.084], [7.215, 10.846, 0.165], [7.342, 0.012, 3.16], [8.788, 7.375, 7.133], [9.141, 9.206, 11.028], [1.793, 6.881, 1.78], [5.156, 6.139, 10.651], [10.33, 6.012, 5.51], [1.12, 10.853, 4.655], [1.14, 6.964, 9.499], [6.477, 6.182, 6.813], [6.414, 2.293, 3.462], [10.773, 8.091, 2.849], [10.052, 1.111, 6.651], [0.499, 8.599, 0.377], [3.031, 5.272, 9.187], [9.296, 3.912, 0.824], [8.628, 0.371, 8.985], [1.908, 2.38, 8.566], [7.417, 6.537, 9.249], [2.648, 1.014, 6.416], [5.265, 9.182, 3.434], [8.521, 1.992, 10.939], [2.754, 0.79, 0.953], [10.146, 4.762, 3.175], [4.989, 0.487, 2.554], [2.094, 5.648, 4.936], [10.503, 6.242, 0.983], [0.224, 11.013, 10.93], [2.734, 1.565, 3.439], [4.424, 2.839, 1.82], [1.373, 5.478, 7.447], [6.471, 7.245, 3.549], [3.339, 9.852, 5.28], [2.982, 5.129, 0.636], [1.423, 10.036, 7.273], [7.171, 8.818, 1.917], [6.432, 3.878, 8.468], [0.412, 2.185, 4.586], [4.431, 2.178, 7.977], [10.424, 2.337, 8.926], [9.129, 1.093, 4.225], [9.518, 3.45, 5.423], [0.152, 8.132, 6.89]], "P": [[6.067, 0.771, 3.687], [1.511, 5.658, 8.995]], "Si": [[7.112, 5.82, 3.251], [6.036, 7.195, 9.779], [9.532, 4.879, 4.681], [2.586, 5.184, 6.387], [10.047, 1.944, 5.241], [9.533, 5.219, 1.735], [2.961, 2.28, 7.336], [5.905, 3.314, 2.283], [10.692, 9.543, 10.54], [7.619, 0.872, 10.193], [0.332, 7.472, 1.487], [4.309, 8.724, 4.693], [3.987, 5.03, 10.497], [5.13, 7.04, 6.996], [1.103, 0.939, 0.729], [2.128, 10.659, 5.946], [10.014, 7.494, 6.089], [7.568, 9.292, 0.412], [3.692, 1.416, 2.139], [7.816, 6.242, 7.711], [1.207, 1.088, 3.711], [9.348, 1.521, 8.059], [5.418, 2.761, 9.093], [0.714, 2.847, 9.535]]}}, "run_times": ["melt and quench on the learned potential PET-MAD-S 1.6 (with VASP's single points, to correct its pressure), 6 runs (99 to 102 atoms): 4,566 to 5,981 s each on 4 vCPUs (AMD EPYC).", "r²SCAN+rVV10 relaxation in VASP, 6 runs (99 to 102 atoms): 190 to 854 s each on 16 vCPUs (AMD EPYC, Intel Xeon).", "r²SCAN response to a field in VASP, 4 runs (99 to 102 atoms): 1,944 to 5,755 s each on 16 vCPUs (AMD EPYC).", "r²SCAN response to a field in VASP (again, by damped steps, as the Born charges had missed their sum rule), 3 runs (99 to 102 atoms): 1,089 to 2,491 s each on 16 vCPUs (AMD EPYC, Intel Xeon).", "r²SCAN+rVV10 force constants in VASP, 4 runs (99 to 102 atoms): 378 to 977 s each on 16 vCPUs (AMD EPYC, Intel Xeon).", "r²SCAN+rVV10 elastic constants in VASP, 6 runs (99 to 102 atoms): 759 to 1,349 s each on 16 vCPUs (AMD EPYC, Intel Xeon).", "HSE06 levels in VASP, 4 runs (99 to 102 atoms): 158 to 221 s each on 16 vCPUs (AMD EPYC, Intel Xeon).", "r²SCAN optical spectrum in VASP, 4 runs (99 to 102 atoms): 551 to 1,055 s each on 16 vCPUs (AMD EPYC, Intel Xeon)."]}